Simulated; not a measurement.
{"formula": "Y3Ag2Au", "space_group": "P4/mmm", "property": "plasma frequency and Fermi velocity", "method": {"name": "r²SCAN", "program": "The DFT code and BoltzTraP2 26.3.1", "known_error": "In our tests on 28 metals, its plasma frequencies missed the measured ones by 13% in the median and were mostly too high, most of all in the magnets Fe and FeSn, at 1.7 and 2.6 times the measured."}, "notes": ["BoltzTraP2 interpolated the bands from 945 irreducible k-points. The sums over the Fermi surface are at 300 K, without spin–orbit coupling. The plasma frequency is Drude's, unscreened. All electrons are taken to have one mean free path λ, which isn't calculated. Correlations that make electrons heavier are left out."], "caution": "The crystal's structure or ground state is in some doubt; see the notes after the results.", "values": {"plasma_frequency_eV": 4.97, "rms_fermi_velocity_1e5_m_per_s": 6.43, "resistivity_times_mean_free_path_1e-16_ohm_m2": 13.1, "lowest_plasma_frequency_eV": 4.75, "highest_plasma_frequency_eV": 5.08, "resistivity_times_mean_free_path_along_best_axis_1e-16_ohm_m2": 12.4, "resistivity_times_mean_free_path_along_worst_axis_1e-16_ohm_m2": 14.6}, "structure": {"cell": {"a": 3.611, "c": 10.832}, "sites": [["Y", "1a", 0, 0, 0], ["Y", "2g", 0, 0, 0.3378], ["Ag", "2h", 0.5, 0.5, 0.1666], ["Au", "1d", 0.5, 0.5, 0.5]], "relaxed_in": "r²SCAN", "starting_structure": "a calculated one from the Alexandria database"}, "ground_state": {"method": "r²SCAN", "program": "dft", "energy_above_hull_meV_per_atom": 9, "magnetic_order": "none"}, "notes_on_the_results": {"notes": ["The plasma frequency is 5.08 eV in the ab plane and 4.75 along c, with a root mean square of 4.97. On their own k-mesh, these sums have 0.54 states per eV and atom at the Fermi level.", "The resistivity times λ is 12.4 × 10⁻¹⁶ Ω m² in the ab plane and 14.6 along c, with a harmonic mean of 13.1.", "The remaining notes are on the crystal's structure and ground state.", "Another structure of this formula, one from Alexandria in space group P-3m1, lies 5 meV per atom below the crystal."]}, "run_times": {"this_property": ["r²SCAN single point with band energies, 2 runs (6 atoms, 324 k-points): 13 s (bands at 60 k-points) and 16 s (bands at 156 k-points) on 4 vCPUs (AMD EPYC).", "r²SCAN single point with band energies, 5 runs (6 atoms, 324 k-points): from 10 s (bands at 320 k-points) to 16 s (bands at 945 k-points) on 16 vCPUs (AMD EPYC), summing to 59 s.", "BoltzTraP2, band interpolation and Boltzmann transport, 4 runs (6 atoms, 6 bands): from 11 s (156 irreducible k-points) to 19 s (945 irreducible k-points) on 4 vCPUs (AMD EPYC), summing to 56 s.", "Together these used 21 vCPU-minutes."]}}